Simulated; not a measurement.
{"property": "core-level binding energies and their shifts (XPS)", "surface": "hydroxylated MgO(111), with 13.1 bridging OH per nm²", "species": "What this step leaves on the surface.", "step": "Surface group's replacement, on hydroxylated MgO(111), with 13.1 bridging OH per nm²: MeSO₃H replaces a surface OH with O₃SMe, releasing H₂O", "equation": "OH* + MeSO₃H → O₃SMe* + H₂O", "notation": "A star marks what is bound to the surface.", "molecules": ["MeSO₃H, methanesulfonic acid", "H₂O, water"], "structure_from": "r²SCAN+rVV10 in our DFT code relaxed it, after a search with a learned potential. In that functional the step's energy is -1.16 eV, where a negative one is downhill. That doesn't show that the step occurs, and the product may have lower forms.", "series": ["Core levels after a step on several surfaces: MeSO₃H replaces a surface OH with O₃SMe, releasing H₂O, changing the surface", "Core levels after a step on hydroxylated MgO(111), with 13.1 bridging OH per nm²: HY replaces a surface OH with Y, releasing H₂O, changing the molecule HY"], "slab": "The slab was cut from the bulk crystal, with 3 layers of Mg, of which the lowest is held. Both its outer planes are of OH. Here its cell has 50 O, 36 Mg, 26 H, C and S in all, on 0.91 nm², which makes 1.09 of the added species per nm².", "definition": "A binding energy is the energy that takes one electron out of that atom's core shell, with the other electrons relaxed and the nuclei held, as in the main line of an X-ray photoelectron spectrum (XPS). It counts from the clean face's vacuum level, with the substrate's own lines held where they are on the clean face, as spectra are aligned in practice. A measured spectrum counts from the sample's Fermi level, and so lies several eV lower, so it's the distances between the lines here, the substrate's included, that compare with one. A shift is this line less the other, so that a positive one is a higher binding energy. Its initial-state part is the change in the depth of the shell's Kohn–Sham level without a hole, and its final-state part is the rest, which is negative where the hole is better screened. Satellites, multiplets and vibrations are left out.", "method": "Plane-wave PAW DFT in VASP 6.6.1, in r²SCAN, HSE06 and PBEsol, all on that one structure, with a cutoff of 450 eV, real-space projectors, Gaussian smearing of 0.05 eV, the Γ point, and the Coulomb kernel cut off across the vacuum. The PAW files are O, Mg_GW, H, C and S_GW. Each energy is the difference of two self-consistent total energies, with and without the hole (ΔSCF). The hole is spherical and has no spin, and the rest of the core is frozen. The runs have no spin. The electron leaves the slab. Our own classical correction turns the thin slab, with a hole in every cell, into a thick solid with one hole. It treats the hole as a charge in a layered dielectric (after Komsa and Pasquarello, Phys. Rev. Lett. 110, 095505, 2013), whose permittivity is the slab's own answer to a field in r²SCAN. With a hole the bands' fillings are held, with few or no empty bands, so VASP's warnings of too few bands and of their order are expected. The energy is minimised until a step gains under 3 meV, or for at most 16 steps (twice, if those still gain over 30), in PBEsol from the ground state's orbitals, and then in each other functional from the last one's. That aims at the state which grows out of the ground state, though where the hole pulls an empty level down, electrons can drift into it. Charges are Bader's, from critic2, and count the hole's own. They're only a rough guide to a shift, since a hole makes its atom's basin swell, and the border between two atoms of one element moves easily. So a species' gain of Bader electrons overstates what the hole draws from the slab, most of all where its atom is bonded to the surface. A bond here is a distance within about 0.4 Å of the sum of two covalent radii.", "scale": "The calculation gives only differences, so each functional is made to match one measured line of each element, which no shift depends on: O 1s at 539.9 eV in H2O gas (as given by Ozaki et al., 2016); S 2p3/2 at 170.2 eV in H2S gas (as given by Jolly, 1980); C 1s at 290.84 eV in CH4 gas (as given by Wang and Chong, 2025); Mg 2p3/2 at 49.5 eV from the Fermi level in magnesium (as given by the X-Ray Data Booklet), with HSE06 made to match r²SCAN on MgCp2 gas instead. ", "known_errors": "Our lab check was on OH, water and small molecules on oxides, half of them on TiO₂. r²SCAN missed 14 measured shifts between two lines of one element in one sample by 0.30 eV on average, or 11% of their mean size (HSE06 by 0.31 eV and PBEsol by 0.29 eV), and by 1.1 at most, and had the right sign in 14 of the 14 of 0.2 eV or more. It missed 4 distances between lines of unlike elements by 0.34 eV on average, or 0.16% (HSE06 by 0.26 eV and PBEsol by 0.53 eV), and by 0.5 at most. That met our own marks. It had no case like this one, with such a species on this sort of substrate, so these values' errors may be larger. The scale of Mg is set in a metallic crystal, and carries over to other materials less well. On such scales r²SCAN's binding energies of gases were off from measurements by -0.1 to +0.1 eV for Sn, -1.2 to -0.3 eV for Ti, -1.1 to -0.3 eV for Cr, +0.3 to +0.4 eV for Fe and +0.2 to +0.9 eV for Co (at most 0.3%), and no other element was tested. A distance between such a line and another element's has that error too, and shifts between like compounds should be surer. On the molecules by which we chose the PAW files, r²SCAN's shifts differed on average from those of all-electron PySCF, whose whole core relaxes, by 0.03 eV for O (2%; 8 molecules; 0.05 eV in the final-state part alone), 0.29 eV for S (6%; 6 molecules; 0.05 eV in the final-state part alone), 0.05 eV for C (1%; 10 molecules; 0.03 eV in the final-state part alone) and 0.29 eV for Mg (12%; 4 molecules; 0.07 eV in the final-state part alone). In tests on a few insulators and semiconductors, a line moved by 0.03 eV on average and 0.16 at most with the holes twice as far apart, at the same coverage (21 holes, in PBEsol); by 0.03 eV on average and 0.10 at most with a thicker slab (9 holes, in PBEsol); by 0.01 eV on average and 0.08 at most with a finer k-mesh (15 holes, in PBEsol); by 0.03 eV on average and 0.13 at most with a cutoff of 600 eV and exact projectors (9 holes, in r²SCAN). Between our thin slabs of one compound, the distance of the substrate's own lines from each other varies by up to about 0.4 eV (0.7 in SrTiO₃). No shift of a surface species from a free molecule was checked against measurements, and such a one also has the error of the face's vacuum level. The lines are for this coverage, and include the field of the species in the other cells. In three PBEsol tests outside metals, a quarter of the coverage moved a line by 0.14 to 0.37 eV, or 14 to 27% of the species' change to the vacuum level. A line also depends on its structure: bonds 0.02 Å shorter moved one molecule's Hf 4f by 0.22 eV.", "substrate": {"about": "Its own lines are of a hole on one atom near the clean slab's middle, which is only 3 Å under its outermost atoms, moved by their initial-state shifts to the mean of that element's atoms there.", "binding_energy_eV": {"Mg 2p3/2": {"r²SCAN": 51.51, "HSE06": 51.55, "PBEsol": 51.35}, "O 1s": {"r²SCAN": 532.23, "HSE06": 532.09, "PBEsol": 532.36}}, "electronic_permittivity_in_the_slab's_middle_in_r²SCAN": 2.9, "change_of_the_vacuum_level_from_the_clean_face's_in_r²SCAN_eV": 1.31}, "lines": [{"line": "O 1s", "atom": "O1", "which_is": "O in CH3O3S, bonded to S, and to 3 Mg of the surface", "atoms_like_it_with_itself": 1, "bond_lengths_ang": {"S": [1.51], "surface Mg": [2.22, 2.23, 2.26]}, "height_over_the_clean_face's_outermost_heavy_atom_ang": 0.3, "binding_energy_eV": {"r²SCAN": 535.51, "HSE06": 535.42, "PBEsol": 535.49}, "shifts": [{"from": "the substrate's own line", "eV": {"r²SCAN": 3.28, "HSE06": 3.33, "PBEsol": 3.13}, "initial-state_part_in_r²SCAN_eV": 2.94, "final-state_part_in_r²SCAN_eV": 0.34}, {"from": "free MeSO3H's O bonded to S", "eV": {"r²SCAN": -2.93, "HSE06": -3.03, "PBEsol": -3.03}, "initial-state_part_in_r²SCAN_eV": -1.53, "final-state_part_in_r²SCAN_eV": -1.4}], "in_r²SCAN": {"bader_charge_without_and_with_the_hole_e": [-1.46, -0.84], "species'_gain_of_bader_electrons_with_the_hole": 0.12, "correction_for_the_hole's_images_already_included_eV": 3.26}}, {"line": "S 2p3/2", "atom": "S2", "which_is": "S in CH3O3S, bonded to 3 O and C", "atoms_like_it_with_itself": 1, "bond_lengths_ang": {"O": [1.45, 1.45, 1.51], "C": [1.77]}, "height_over_the_clean_face's_outermost_heavy_atom_ang": 1.8, "binding_energy_eV": {"r²SCAN": 171.69, "HSE06": 171.84, "PBEsol": 171.34}, "shifts": [{"from": "free MeSO3H's S bonded to 3 O and C", "eV": {"r²SCAN": -3.18, "HSE06": -3.24, "PBEsol": -3.21}, "initial-state_part_in_r²SCAN_eV": -1.99, "final-state_part_in_r²SCAN_eV": -1.19}], "in_r²SCAN": {"bader_charge_without_and_with_the_hole_e": [3.24, 2.38], "species'_gain_of_bader_electrons_with_the_hole": 0.12, "correction_for_the_hole's_images_already_included_eV": 3.39}}, {"line": "C 1s", "atom": "C3", "which_is": "C in CH3O3S, bonded to 3 H and S", "atoms_like_it_with_itself": 1, "bond_lengths_ang": {"H": [1.09, 1.09, 1.09], "S": [1.77]}, "height_over_the_clean_face's_outermost_heavy_atom_ang": 2.6, "binding_energy_eV": {"r²SCAN": 289.08, "HSE06": 289.12, "PBEsol": 289.03}, "shifts": [{"from": "free MeSO3H's C bonded to 3 H and S", "eV": {"r²SCAN": -3.05, "HSE06": -3.08, "PBEsol": -3.07}, "initial-state_part_in_r²SCAN_eV": -1.94, "final-state_part_in_r²SCAN_eV": -1.11}], "in_r²SCAN": {"bader_charge_without_and_with_the_hole_e": [-0.16, -1.2], "species'_gain_of_bader_electrons_with_the_hole": 0.11, "correction_for_the_hole's_images_already_included_eV": 3.47}}, {"line": "O 1s", "atom": "O4", "which_is": "O in CH3O3S, bonded to S", "atoms_like_it_with_itself": 2, "bond_lengths_ang": {"S": [1.45]}, "hydrogen_bonds": ["accepted from O, 1.88 Å from the H"], "height_over_the_clean_face's_outermost_heavy_atom_ang": 2.2, "binding_energy_eV": {"r²SCAN": 535.17, "HSE06": 535.12, "PBEsol": 535.22}, "shifts": [{"from": "the substrate's own line", "eV": {"r²SCAN": 2.94, "HSE06": 3.03, "PBEsol": 2.86}, "initial-state_part_in_r²SCAN_eV": 2.38, "final-state_part_in_r²SCAN_eV": 0.56}, {"from": "free MeSO3H's O bonded to S", "eV": {"r²SCAN": -3.27, "HSE06": -3.33, "PBEsol": -3.29}, "initial-state_part_in_r²SCAN_eV": -2.09, "final-state_part_in_r²SCAN_eV": -1.18}], "in_r²SCAN": {"bader_charge_without_and_with_the_hole_e": [-1.36, -0.75], "species'_gain_of_bader_electrons_with_the_hole": 0.11, "correction_for_the_hole's_images_already_included_eV": 3.41}}, {"line": "Mg 2p3/2", "atom": "Mg5", "which_is": "surface Mg bonded to 5 O, and to O of the species", "atoms_like_it_with_itself": 3, "bond_lengths_ang": {"O": [1.99, 2.0, 2.06, 2.07, 2.08], "species O": [2.26]}, "height_over_the_clean_face's_outermost_heavy_atom_ang": -1.1, "binding_energy_eV": {"r²SCAN": 51.8, "HSE06": 51.85, "PBEsol": 51.62}, "shifts": [{"from": "the substrate's own line", "eV": {"r²SCAN": 0.28, "HSE06": 0.3, "PBEsol": 0.28}, "initial-state_part_in_r²SCAN_eV": 0.16, "final-state_part_in_r²SCAN_eV": 0.12}], "in_r²SCAN": {"bader_charge_without_and_with_the_hole_e": [1.67, 2.31], "range_of_the_like_atoms'_initial-state_shifts_from_this_one_eV": [-0.02, 0.23], "correction_for_the_hole's_images_already_included_eV": 3.01}}], "agreement_of_the_functionals": {"shifts_whose_sign_they_agree_on": 7, "shifts_whose_sign_they_disagree_on": 0, "their_mean_span": "0.09 eV, or 3% of the shifts' mean size"}, "clean_face's_top_atoms'_binding_energies_in_r²SCAN_eV": ["O bonded to H and 3 Mg, 0.0 Å deep: 534.41", "Mg bonded to 6 O, 1.1 Å deep: 51.65", "O bonded to 6 Mg, 2.3 Å deep: 532.23"], "structure": {"about": "In Å, with z along the outward normal. The atoms with lines are numbered, and the rest of the species and the slab's nearest atoms follow.", "cell_ang": [[10.276, 0.0, 0.0], [-5.138, 8.899, 0.0], [0.0, 0.0, 22.0]], "atoms": ["O1 0.00 0.00 0.00", "S2 -0.06 0.20 1.50", "C3 0.30 -1.37 2.25", "O4 -1.40 0.51 1.94", "Mg5 0.90 1.53 -1.40", "O 0.97 1.11 1.94", "H 1.21 -1.79 1.83", "H -0.55 -2.02 2.09", "H 0.42 -1.16 3.32", "H -2.41 1.36 0.60", "H 2.36 1.46 0.61", "O 2.58 1.48 -0.33", "H 0.09 -3.17 0.60", "O 0.02 2.95 -0.31", "H 2.81 -1.38 0.63", "O 1.74 2.98 -2.60", "O -0.82 1.47 -2.56", "O 1.71 0.00 -2.55", "Mg 0.90 -1.51 -1.36", "Mg -1.74 0.01 -1.40", "H 0.14 2.87 0.64", "H -2.57 -1.27 0.64", "O 2.58 -1.46 -0.29", "O 0.02 -2.96 -0.33", "O -2.56 1.49 -0.34", "Mg 3.44 2.97 -1.34", "Mg 0.02 2.98 -3.80", "Mg 2.60 1.49 -3.80", "Mg 0.87 4.45 -1.35", "O -2.54 -1.46 -0.30", "Mg 0.02 0.00 -3.79", "Mg 3.45 0.02 -1.36", "Mg -1.69 2.97 -1.35"]}, "run_times": ["the ground state of a slab in VASP, in PBEsol and then r²SCAN and then HSE06, with its answer to a field (114 atoms): 595 s on 16 vCPUs (AMD EPYC).", "a core hole of a slab in VASP, in PBEsol and then r²SCAN and then HSE06, 5 runs (114 atoms): 257 to 332 s each on 16 vCPUs (AMD EPYC)."]}